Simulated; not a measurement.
{"formula": "MgIn3", "space_group": "Pm-3m", "property": "vacancy", "of": {"defect": "In vacancy", "charge": 0}, "method": {"name": "r²SCAN supercell, relaxed in a fixed cell", "program": "dft", "known_error": "In 25 pure metals the vacancy's energy was 0.3 eV from the measured one on average and up to 1.1 eV off; no alloy or metallic compound was checked, and of magnetic compounds only two oxides, whose O vacancies were 0.3 and 0.9 eV too high."}, "notes": ["It is in a supercell of 48 atoms that repeats every 11.3 Å.", "Its cell was run without spin, so no moment was looked for."], "caution": "Some of these results are doubtful; see the notes after them.", "values": {"formation_energy_with_its_atom_put_in_its_element_eV": 0.37, "the_same_with_no_atom_moved_eV": 0.52, "element_as": "tetragonal In (space group I4/mmm)", "change_of_net_moment_muB": null}, "structure": {"cell": {"a": 4.598}, "sites": [["Mg", "1a", 0, 0, 0], ["In", "3c", 0, 0.5, 0.5]], "relaxed_in": "r²SCAN", "starting_structure": "a calculated one from the Materials Project"}, "ground_state": {"method": "r²SCAN", "program": "dft", "energy_above_hull_meV_per_atom": 15, "magnetic_order": "none"}, "notes_on_the_results": {"notes": ["Relaxing moves the nearest atoms: 4 Mg by 0.02 Å inwards; 8 In by 0.12 Å inwards on average.", "A learned potential (PET-OMat) gave DFT its first guess, and found no other low minimum by pushing the atoms around this vacancy.", "The crystal lies above a mixture that has elemental In, so In's chemical potential in it may be above the element's, which would raise the energy by as much."]}, "run_times": {"this_property": ["The learned potential PET-OMat, relaxations of a supercell with a vacancy (47 atoms, 1 defect position): 35 s on 16 vCPUs (AMD EPYC).", "r²SCAN relaxation in a fixed cell, 2 runs (18 k-points): 39 s (48 atoms, 3 steps) and 51 s (47 atoms, 4 steps) on 16 vCPUs (Intel Xeon).", "r²SCAN single point, 2 runs (4 atoms): 7 s (216 k-points) and 32 s (1,500 k-points) on 4 vCPUs (Intel Xeon).", "r²SCAN single point, 2 runs (47 atoms): 26 s (18 k-points) and 3.4 min (5×5×5 k-mesh) on 16 vCPUs (Intel Xeon).", "Together these used 98 vCPU-minutes.", "Its runs, timed or not, include those on the perfect crystal, but not any shared ones behind its element's energy."]}}